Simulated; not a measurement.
{"formula": "Ag2ZnSiTe4", "space_group": "I-42m", "property": "band gap under pressure", "method": {"name": "r²SCAN+rVV10, from cells of slightly less and more volume with the shape and atoms relaxed, at 0 K", "program": "dft", "known_error": "In our tests of r²SCAN on nine mostly stiff crystals without moments, the gap's dE/d ln V was on average 1.0 eV from the measured one and its dE/dP 7 meV per GPa, though a soft crystal's error per GPa can be many times that."}, "notes": ["The remaining notes are on the crystal's structure and ground state.", "The ground state's two gaps alone don't show whether spin–orbit coupling has inverted the bands.", "r²SCAN+rVV10 puts Cu's and Ag's filled d levels too high, so such a compound's gap is typically 0.6 to 1.1 eV too narrow, and can close.", "With spin–orbit coupling a gap in r²SCAN+rVV10 is usually too narrow, unless the bands are inverted, so it needn't be nearer the real one than the gap without."], "caution": "Some of these results are doubtful; see the notes after them.", "values": {"gap_slope_with_pressure_meV_per_GPa": 49.0, "gap_slope_with_log_volume_eV": -2.46, "least_direct_gap_slope_with_log_volume_eV": -2.46, "hydrostatic_bulk_modulus_GPa": 50.2}, "structure": {"cell": {"a": 6.047, "c": 12.875}, "sites": [["Ag", "4d", 0, 0.5, 0.25], ["Zn", "2a", 0, 0, 0], ["Si", "2b", 0, 0, 0.5], ["Te", "8i", 0.2402, 0.2402, 0.3837]], "relaxed_in": "r²SCAN+rVV10", "starting_structure": "a guess, made by putting other elements into a structure that a learned potential had relaxed, and scaling its cell"}, "ground_state": {"method": "r²SCAN+rVV10", "program": "dft", "energy_above_hull_meV_per_atom": 34, "band_gap_eV": 0.49, "band_gap_with_spin_orbit_eV": 0.3, "magnetic_order": "none"}, "notes_on_the_results": {"notes": ["With 2% less and more volume (steps of 0.02 in ln V), and the shape and atoms relaxed, the pressure changes by +1.05 and −0.96 GPa, which is a bulk modulus of 50.2 GPa. Each 1% of volume changes a by 0.37% and c by 0.26%.", "The r²SCAN+rVV10 gap changes by +49 meV when squeezed and by −50 meV when stretched, so dE/d ln V is −2.46 eV and dE/dP is 49.0 meV per GPa.", "The gap stays direct, so the least direct gap has nearly the same slope.", "Spin–orbit coupling may invert the bands, and these values, which leave it out, could then be far off."]}, "run_times": {"this_property": ["r²SCAN+rVV10 relaxation in a fixed cell, 5 runs (8 atoms, 144 k-points): from 8 s (2 steps) to 14 s (3 steps) on 16 vCPUs (AMD EPYC), summing to 53 s.", "r²SCAN+rVV10 single point with band energies, 3 runs (8 atoms, 5×5×5 k-mesh, bands at 31 k-points): 20 to 22 s each on 4 vCPUs (AMD EPYC), summing to 63 s.", "Together these used 18 vCPU-minutes."]}}